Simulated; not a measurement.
{"formula": "ZrPt6Cd", "space_group": "P4/mmm", "property": "electric field gradients and quadrupole couplings", "method": {"name": "r²SCAN", "program": "dft", "known_error": "These runs use's own PAW data, which differ from the ground state's."}, "notes": ["The gradients are for atoms at rest. Vzz is the tensor's principal value of largest size. A coupling is the size of eQVzz/h, for the isotope's tabulated quadrupole moment Q (Stone, IAEA, INDC(NDS)-0833, 2021). A site's number counts its element's sites in the structure's order.", "Spin–orbit coupling is left out, which can move the gradients at and beside Pt. In our tests it moved some heavy elements' by next to nothing, and Bi's in Bi₂Se₃ by over half."], "caution": "Some of these results are doubtful; see the notes after them.", "structure": {"cell": {"a": 4.024, "c": 7.974}, "sites": [["Zr", "1a", 0, 0, 0], ["Pt", "1c", 0.5, 0.5, 0], ["Pt", "1d", 0.5, 0.5, 0.5], ["Pt", "4i", 0, 0.5, 0.2466], ["Cd", "1b", 0, 0, 0.5]], "relaxed_in": "r²SCAN", "starting_structure": "a calculated one from the Alexandria database"}, "values": {"sites": {"Zr": {"Vzz_1e21_V_per_m2": -0.96, "asymmetry": 0.0, "isotope": "91Zr", "quadrupole_coupling_size_MHz": 4.1, "highest_NQR_line_MHz": 1.23}, "Pt1": {"Vzz_1e21_V_per_m2": -11.9, "asymmetry": 0.0, "Vzz_axis": "along c"}, "Pt2": {"Vzz_1e21_V_per_m2": -0.76, "asymmetry": 0.0, "Vzz_axis": "along c"}, "Pt3": {"Vzz_1e21_V_per_m2": -6.9, "asymmetry": 0.2, "Vzz_axis": "at right angles to c"}, "Cd": {"Vzz_1e21_V_per_m2": 2.15, "asymmetry": 0.0}}}, "ground_state": {"method": "r²SCAN", "program": "dft", "energy_above_hull_meV_per_atom": 0, "magnetic_order": "none"}, "notes_on_the_results": {"notes": ["By Löwdin's projections in the DFT code, Pt1's d orbitals hold 8.96 electrons, and dxy + dx²−y² − (dxz + dyz)/2 − dz² is +0.02, with z along the axis of Vzz; Pt2's d orbitals hold 9.13 electrons, and dxy + dx²−y² − (dxz + dyz)/2 − dz² is +0.13, with z along the axis of Vzz; Pt3's d orbitals hold 9.03 electrons, and dxy + dx²−y² − (dxz + dyz)/2 − dz² is +0.07, with z along the axis of Vzz. These counts move charge from anions to cations, so they compare only between sites with like neighbours, and to about 0.03 electron. A positive imbalance makes Vzz more positive, but uneven p orbitals, which aren't counted, often outweigh it.", "The gradient at Pt1, Pt2 and Pt3 is what is left of large parts that cancel.", "At Zr and Cd, a coarser mesh of k-points may change the gradient by up to a quarter, or by 0.04 × 10²¹ V/m² where it is small.", "We haven't compared a gradient at Pt1, Pt2 and Pt3 with measurement, so the known error doesn't cover it."]}, "run_times": {"this_property": ["r²SCAN single point with electric field gradients (8 atoms, 3,072 k-points): 52 s on 4 vCPUs (Intel Xeon).", "r²SCAN single point with electric field gradients on a coarser k-mesh as a check (8 atoms, 1,440 k-points): 50 s on 4 vCPUs (Intel Xeon).", "r²SCAN single point (8 atoms, 648 k-points): 40 s on 4 vCPUs (Intel Xeon).", "Together these used 9.5 vCPU-minutes."]}}